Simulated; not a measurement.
{"formula": "HfRhSi2", "space_group": "Cmcm", "property": "orbital make-up of the electronic states", "method": {"name": "r²SCAN, with Löwdin's projections of the states", "program": "our DFT code", "known_error": "In our tests on 61 crystals, our DFT code and VASP agreed within 0.05 eV on a centre and 1 point on a share nine times in ten, but another choice of orbitals often changes a share by 10 to 60% of itself, and typically moves a centre by 0.1 eV, or by 0.3 for an early metal's d and 0.7 for a metal's p."}, "notes": ["Our DFT code projects the states on free atoms' orbitals, made orthogonal by Löwdin's method, and our own script averages over energy, so counts and shares are approximate.", "A shell's centre is the mean energy of the middle 80% of its filled states, over all its element's atoms, and its marks are the means around their 10% and 90% points. Its count includes its share of the bonds, so a formally empty shell has one too.", "Energies are from the Fermi level, and states are counted down to −12 eV, or −17 for Hf 5d and Si 3p. A shell may have gaps between its marks, so its centre is a mean and needn't be a level. Weight in a distant band can pull a mark far out, and the centre too.", "Densities of states are of both spins, and are converged to about 5%, except beside narrow peaks and in dips. Those at the Fermi level are averaged over about 0.1 eV, so beside a steep edge they take in its tail.", "The rest of the states lies in shells that aren't named, such as most elements' outer s, or in no orbital, as between the atoms. Most metals' empty p shells aren't projected on, so their neighbours' counts and shares take in part of that weight.", "These states are calculated without spin–orbit coupling, which would split Hf 5d."], "structure": {"cell": {"a": 3.598, "b": 17.993, "c": 3.871}, "sites": [["Hf", "4c", 0, 0.0836, 0.25], ["Rh", "4c", 0, 0.3338, 0.25], ["Si", "4c", 0, 0.4627, 0.25], ["Si", "4c", 0, 0.7457, 0.25]], "relaxed_in": "r²SCAN", "starting_structure": "a calculated one from the Alexandria database"}, "values": {"filled_shells": {"Hf 5d": {"electrons_per_atom": 3.1, "centre_eV": -2.76, "lower_mark_eV": -7.5, "upper_mark_eV": -0.4}, "Rh 4d": {"electrons_per_atom": 8.4, "centre_eV": -3.39, "lower_mark_eV": -5.8, "upper_mark_eV": -1.3}, "Si 3p": {"electrons_per_atom": 2.8, "centre_eV": -4.38, "lower_mark_eV": -8.6, "upper_mark_eV": -1.1}}, "states_at_the_fermi_level_per_eV_per_atom": 0.47, "mean_states_per_eV_per_atom_in_ranges_from_the_fermi_level": {"−1.5 to 0 eV": 0.53, "−0.3 to 0 eV": 0.57, "0 to 0.3 eV": 0.43, "0 to 1.5 eV": 0.28}, "shares_at_the_fermi_level_percent": {"Hf 5d": 43, "Si 3p": 23, "Rh 4d": 22, "the rest": 12}, "states_at_the_fermi_level_per_eV_per_atom_of_its_element": {"Hf 5d": 0.81, "Rh 4d": 0.41, "Si 3p": 0.22}}, "ground_state": {"method": "r²SCAN", "program": "our DFT code", "energy_above_hull_meV_per_atom": 101, "magnetic_order": "none"}, "notes_on_the_results": {"notes": ["Within 1.5 eV of the Fermi level the density of states, per eV and atom and averaged over about 0.1 eV, is highest (0.59) at −0.20 eV. Within 1.5 eV of the Fermi level it is lowest (0.13) at +0.80 eV."]}, "run_times": {"this_property": ["Our DFT code, r²SCAN single point with density of states (8 atoms, 900 k-points, 6,137-point k-mesh for the density of states): 56 s on 16 vCPUs (Intel Xeon)."]}}